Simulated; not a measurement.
{"formula": "CuInHfTe3", "space_group": "Cmcm", "property": "relaxed structure and formation energy", "method": {"name": "r²SCAN+rVV10", "program": "dft"}, "notes": ["A learned potential took the relaxation's first steps, and DFT finished it. No distortion of lower symmetry was looked for, except any that an order of spins or orbitals brings, so the crystal may be unstable against one.", "The hull is built from a list of measured and predicted phases of these elements, in the same method. Most of those were relaxed by a learned potential and then loosely by DFT, which in a few left the potential's cell as it was.", "In our tests the cohesive energies of 22 transition metals missed by 0.4 eV per atom on average, and a compound carries its elements' errors in proportion.", "A label such as Te1 counts that element's sites, in the structure's order.", "Our list of phases has no other structure of this formula, so none was compared.", "r²SCAN+rVV10 puts Cu's and Ag's filled d levels too high, so such a compound's gap is typically 0.6 to 1.1 eV too narrow, and can close.", "With spin–orbit coupling a gap in r²SCAN+rVV10 is usually too narrow, so it needn't be nearer the real one than the gap without."], "caution": "Some of these results are doubtful; see the notes after them.", "structure": {"cell": {"a": 4.05, "b": 14.933, "c": 10.677}, "sites": [["Cu", "4c", 0, 0.466, 0.25], ["In", "4c", 0, 0.7536, 0.25], ["Hf", "4a", 0, 0, 0], ["Te", "4c", 0, 0.0749, 0.25], ["Te", "8f", 0, 0.3656, 0.0531]], "relaxed_in": "r²SCAN+rVV10", "before_relaxation": {"source": "a calculated one from the Open Quantum Materials Database", "space_group": "Cmcm", "cell": {"a": 4.051, "b": 15.184, "c": 10.722}, "sites": [["Cu", "4c", 0, 0.4647, 0.25], ["In", "4c", 0, 0.7559, 0.25], ["Hf", "4a", 0, 0, 0], ["Te", "4c", 0, 0.0746, 0.25], ["Te", "8f", 0, 0.3659, 0.0508]]}}, "values": {"formation_energy_eV_per_atom": -0.567, "energy_above_hull_meV_per_atom": 70, "cohesive_energy_eV_per_atom": 4.06, "band_gap_eV": 0.16, "gap_is_direct": false, "least_direct_gap_eV": 0.18, "density_g_per_cm3": 7.61, "volume_Å3_per_atom": 26.9, "magnetic_order": "none", "formation_energy_with_spin_orbit_eV_per_atom": -0.557, "band_gap_with_spin_orbit_eV": 0.0, "states_at_fermi_level_with_spin_orbit_per_eV_per_atom": 0.017, "dimensions_of_bonding": 3, "is_polar": false, "nearest_neighbours_Å": {"Cu–Te": 2.58, "Hf–Te": 2.89, "In–Te": 3.35}, "neighbours": {"Cu": "4 Te (2 at 2.58 and 2 at 2.60 Å) and 4 Hf at 3.39 Å [CuTe₄ tetrahedron, angles 102 to 111°]", "In": "8 Te (2 at 3.35, 4 at 3.36 and 2 at 3.69 Å)", "Hf": "6 Te (2 at 2.89 and 4 at 2.91 Å) and 4 Cu at 3.39 Å [HfTe₆ octahedron, angles 85 to 95°]", "Te1": "2 Cu at 2.60 Å (102° apart), 2 Hf at 2.89 Å and 2 In at 3.35 Å", "Te2": "1 Cu at 2.58 Å, 2 Hf at 2.91 Å and 3 In (2 at 3.36 and 1 at 3.69 Å)"}, "shortest_distances_of_other_pairs_Å": {"Cu–In": 3.76}, "lowest_mixture_of_other_formulas": [{"formula": "HfTe2", "space_group": "P-3m1", "share_of_atoms": 0.5, "formation_energy_eV_per_atom": -0.981, "structure_is_from": "the Materials Project"}, {"formula": "InTe", "space_group": "R3m", "share_of_atoms": 0.333, "formation_energy_eV_per_atom": -0.439, "structure_is_by_analogy": true}, {"formula": "Cu", "share_of_atoms": 0.167}], "energy_above_that_mixture_meV_per_atom": 70}, "notes_on_the_results": {"notes": ["The values with spin–orbit coupling rest on a further run, with no atom moved. All the others leave it out. The states at the Fermi level that it has with the coupling are averaged over about 0.1 eV, and the mesh of k-points doesn't resolve so few.", "With a gap as narrow as this crystal's, r²SCAN+rVV10 can put the wrong valley lowest, as it does in Ge.", "Through its 4 Te, Cu shares edges with 3 In and 4 Hf, and corners with 2 Cu (Cu–Te–Cu 102°) and 4 In. Through its 8 Te, In shares faces with 2 In, edges with 3 Cu, 4 In and 6 Hf, and corners with 4 Cu and 4 Hf. Through its 6 Te, Hf shares edges with 4 Cu, 6 In and 2 Hf, and corners with 4 In and 2 Hf (Hf–Te–Hf 135°).", "The formation energy is relative to fcc Cu, fcc In, hcp Hf and trigonal Te.", "No moments survive from a start with parallel spins.", "The band gap is indirect, from the zone-boundary point k = (0, 1, 0) to Γ. The least direct gap lies at the zone-boundary point k = (0, 1, 0). Here k is in the reciprocal axes of the conventional cell.", "With spin–orbit coupling any gap is at most 0.02 eV."], "on_the_method": {"known_error": "On compounds with a large volume per atom in our tests, it missed measured formation enthalpies by 0.06 eV per atom and volumes by 1.7% on average. Its competing phases and elements may have used any of our builds. Put on one zero, their energies agreed within 0.13 meV per atom in nine of ten, but about one magnetic run in fifty ended in another state."}}, "run_times": {"relaxation_and_ground_state": ["The learned potential PET-MAD, first guess at the structure, which DFT may not use (12 atoms): 19 s on 4 vCPUs (AMD EPYC).", "r²SCAN+rVV10 single point, 5 runs (12 atoms): from 11 s (48 k-points, light settings) to 41 s (160 k-points) on 4 vCPUs (Intel Xeon), summing to 1.8 min.", "r²SCAN+rVV10 relaxation, 2 runs (12 atoms): 8 s (120 k-points, 4 steps) and 20 s (81 k-points, 7 steps) on 16 vCPUs.", "r²SCAN+rVV10 single point with band energies, 2 runs (12 atoms, 96 k-points): 9 s (bands at 18 k-points) and 21 s (bands at 99 k-points) on 16 vCPUs.", "r²SCAN+rVV10 single point with band energies (12 atoms, 96 k-points, bands at 4 k-points): 20 s on 4 vCPUs (Intel Xeon).", "r²SCAN+rVV10+SOC single point with band energies (12 atoms, 48 k-points, bands at 10 k-points): 19 s on 16 vCPUs (AMD EPYC).", "r²SCAN+rVV10+SOC single point with density of states (12 atoms, 81 k-points, 648-point k-mesh for the density of states): 8.8 min on 16 vCPUs (Intel Xeon).", "Together these used 2.9 vCPU-hours."]}}